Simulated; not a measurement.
{"property": "adsorption energy", "adsorbate": "CH2F2", "adsorbate_name": "difluoromethane", "adsorbate_formula": "CH2F2", "surface": "Ru(0001), with a quarter layer of O in hcp hollows (2×2)", "series": ["Adsorption of the fluoromethanes on Ru(0001), with a quarter layer of O in hcp hollows (2×2), changing the number of F", "Adsorption of compounds of C on Ru(0001), with a quarter layer of O in hcp hollows (2×2), changing the ligands", "Adsorption of CH2F2 on the metals, nitrides and oxides that meet in selective deposition, changing the surface", "Adsorption of CH2F2 on Ru(0001), changing how the surface is ended"], "definition": "The energy of the slab with one adsorbate, less those of the relaxed clean slab and the free adsorbate, so that a negative one means binding. It has no zero-point, thermal or spin–orbit term.", "method": "Plane-wave PAW DFT, with a dipole correction and Gaussian smearing of 0.2 eV, extrapolated to none. r²SCAN+rVV10 relaxed the slabs at a cutoff of 570 eV with a shifted 2×2 mesh, and their energies are single points with a shifted 3×3 mesh. rev-vdW-DF2 and vdW-DF2 each relaxed the lowest structure and its references again, with no search of its own (so a looser form may be lower in it) and with the slab scaled to its own lattice, at 510 eV (570 for vdW-DF2). The free adsorbate is in a box, at Γ with 0.01 eV of smearing. The DFT code's cutoffs are the middle of a smooth edge, and its single points have its search for lower electronic states. The slab's runs have no spin.", "slab": "The slab was cut from the bulk crystal, with 4 atomic layers. The lowest 2 are held at the bulk's places. Its cell has 64 Ru and 4 O, and one adsorbate on one side, which is 0.99 per nm².", "search": "The learned potential PET-MAD with D3 and another learned potential proposed poses from 208 starts and 48 further moves. DFT took a few steps in 10 trials, and went on to relax 5. The search was for the whole molecule, and didn't look for its reactions, whose products may lie much lower. Starts were put in contact, so a barrier may lie between the gas and a structure here.", "known_errors": "This sort of face wasn't checked against measurements. On others r²SCAN+rVV10 mostly bound small adsorbates too strongly, with mean errors of 23% for atoms, radicals and CO on bare metals, 31% for other molecules there and 41% on bare conducting compounds. Against the RPA on its own structures, on Cu, Ru, Mo and TiN, r²SCAN+rVV10 bound molecules more strongly by 0.42 eV on average (44%, in 38 cases), and atoms and radicals by 0.45 eV (12%, in 17). rev-vdW-DF2 did so by 21% and 13%. In 70 random cases, two searches that were at least as thorough as this one differed by over 0.05 eV in five (by up to 1.2 eV, or about 50%), and in a sixth only one of them found a minimum with the molecule whole. So a lower structure is missed in a few per cent or more. In 25 cases, 1.3 to 2 times the area moved the energy by 0.02 eV on average (1%), and 0.19 at most. On ten metallic faces two more held layers moved CO's and O's energies by 0.06 eV on average (2%), and by 0.13 at most.", "adsorption_energy_eV": {"r²SCAN+rVV10": -0.52, "rev-vdW-DF2": -0.35, "vdW-DF2": -0.34}, "agreement": "The 3 functionals agree on the sign. They span 0.18 eV, or 35% of r²SCAN+rVV10's value.", "log10_of_the_desorption_rate_per_s": {"about": "Only an estimate, which takes the binding energy for the barrier. Its prefactor of 1e16 per second is assumed, and could be off by two or three powers of ten. Each 0.1 eV of error in the energy is about another, and r²SCAN+rVV10 mostly binds too strongly, so the true rate is probably higher, and may lie outside the range. A reaction may come first.", "150 °C": {"r²SCAN+rVV10": 10, "range_over_the_functionals": [10, 12]}, "300 °C": {"r²SCAN+rVV10": 11, "range_over_the_functionals": [11, 13]}}, "in_r²SCAN+rVV10": {"geometry": {"about": "A bond here is a distance within 0.4 Å of the sum of two covalent radii, or 0.3 Å with H.", "binding": "1 of its F is bonded to 1 Ru of the surface.", "bonds_to_the_surface": {"adsorbate F (which had bonds to 1 C) to surface Ru": {"ang": [2.38], "bond_index_ICOBI": [0.09]}}, "height_of_its_lowest_F_over_the_outermost_O_ang": 1.17, "its_most_changed_bonds_free_and_adsorbed_ang": {"C–F": [[1.36, 1.406], [1.359, 1.342]], "C–H": [[1.092, 1.091], [1.092, 1.091]]}, "largest_move_in_the_slab_but_for_H_ang": {"Ru": 0.02}, "shortest_distance_to_its_periodic_images_ang": 8.92}, "parts_of_the_energy_eV": {"straining_the_slab": 0.01, "straining_the_adsorbate": 0.04, "joining_the_two_in_those_shapes": -0.57}, "rVV10's_term_within_the_whole_eV": -0.22, "bader_charges_e": {"net_on_the_adsorbate's_atoms": 0.0, "at_its_closest_bonds_before_and_after": {"adsorbate F (which had bonds to 1 C)": [-0.67, -0.68], "surface Ru": [-0.01, 0.09]}}, "dipole_of_the_free_adsorbate_debye": 1.88, "work_function_clean_and_covered_eV": [5.29, 5.1], "d_band_centre_of_the_clean_site_from_the_fermi_level_eV": {"Ru": -1.64}, "vibrations": {"about": "Harmonic and unscaled. The slab is fixed but for atoms bonded to the adsorbate (unless 6.5 or more times as heavy as their partner), so some modes are partly the slab's. The zero-point change is with all of it fixed. The adsorbed list has only modes with over 12% of their kinetic energy on the adsorbate. Modes against the surface are rough, and those under 100 cm⁻¹ aren't listed.", "free_per_cm": [3103, 3029, 1525, 1446, 1267, 1182, 1109, 1067, 528], "adsorbed_per_cm": [3139, 3045, 1509, 1430, 1257, 1170, 1139, 930, 531, 127, 104], "change_of_zero_point_energy_on_adsorption_eV": 0.02}, "other_relaxed_structures": [{"binding": "Its H is near enough to the surface's Ru for a long or partial bond.", "closest_bonds": ["adsorbate H (which had bonds to 1 C) to surface Ru, 2.21 Å"], "energy_from_the_same_zero_eV": -0.32}], "structure": {"about": "In Å, from the slab's nearest atom, with z along the outward normal.", "cell_ang": [[10.788, 0.0, 0.0], [-5.394, 9.343, 0.0], [0.0, 0.0, 24.0]], "adsorbate": ["C 0.01 -0.95 3.26", "H -0.91 -1.51 3.08", "H 0.94 -1.49 3.07", "F 0.01 -0.43 4.50", "F -0.01 0.15 2.38"], "nearest_atoms_of_the_slab": ["Ru 0.00 0.00 0.00", "O 2.69 -1.56 1.21", "O -2.68 -1.56 1.21", "Ru 1.28 -2.39 0.06", "Ru -1.27 -2.39 0.06", "O 0.01 3.10 1.20", "Ru -1.43 2.30 0.07", "Ru 1.44 2.29 0.07", "Ru -2.70 0.09 0.07", "Ru 2.71 0.09 0.07"]}}, "as_the_other_functionals_relaxed_it": {"rev-vdW-DF2": {"lattice_longer_by_percent": 0.5, "binding": "Its F is near enough to the surface's Ru for a long or partial bond.", "distance_from_its_F_to_Ru_ang": 2.46}, "vdW-DF2": {"lattice_longer_by_percent": 3.6, "binding": "Its F is near enough to the surface's Ru for a long or partial bond.", "distance_from_its_F_to_Ru_ang": 2.6}}, "orbital_levels_from_the_vacuum_eV": {"about": "An empty level within 1.2 eV of the vacuum is left out.", "r²SCAN+rVV10": {"free_adsorbate": {"highest_filled": -8.54}}}, "runs_below": "They are those on the slab with its adsorbate, and any that ran out of memory. The references' had like inputs, and are left out with their warnings. The first steps were stopped after six on purpose, which the DFT code can call a failure.", "run_times": ["relaxations with a learned potential, and not DFT (73 atoms): 17 s on one shared H100.", "search for poses with the learned potential PET-MAD-S 1.6.0 and D3 (73 atoms): 920 s on 16 vCPUs (AMD EPYC).", "r²SCAN+rVV10 first steps from several poses in the DFT code, 3 runs (73 atoms): 358 to 2,538 s each on 8 vCPUs (AMD EPYC, Intel Xeon).", "r²SCAN+rVV10 relaxation, 4 runs (73 atoms): 82 to 339 s each on 8 vCPUs (AMD EPYC, Intel Xeon).", "r²SCAN+rVV10 forces at displaced structures, for vibrations, in the DFT code (73 atoms): 2,099 s on 8 vCPUs (AMD EPYC).", "r²SCAN+rVV10 single point, 4 runs (73 atoms): 377 to 1,035 s each on 8 vCPUs (AMD EPYC, Intel Xeon).", "rev-vdW-DF2 relaxation (73 atoms): 523 s on 8 vCPUs (Intel Xeon).", "rev-vdW-DF2 single point (73 atoms): 96 s on 8 vCPUs (AMD EPYC).", "vdW-DF2 relaxation (73 atoms): 253 s on 8 vCPUs (AMD EPYC).", "vdW-DF2 single point (73 atoms): 219 s on 8 vCPUs (Intel Xeon)."]}